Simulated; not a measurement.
{"film": "amorphous In–Ga–Zn oxide (In:Ga:Zn = 2:1:2)", "defect": "one added H", "method": "Plane-wave PAW DFT in VASP 6.6.1, with the potentials In_d, Ga_d_GW, Zn, O and H, at 450 eV, in a periodic amorphous cell of about 72 metal atoms, made self-consistent at the one k-point (¼, ¼, ¼). Each run begins with a rough one in PBEsol, which in a charged cell gives a BRMIX warning, as it starts from neutral atoms. Every run is a single point at a structure that r²SCAN relaxed in our DFT code, in a cell that a learned potential had quenched. A defect's structure is a minimum from a search about one site. It needn't be the lowest there, nor its charge the stable one. The cell has one defect for about 100 O, and a uniform background cancels any charge. Its O are matched to the perfect film's by the least movement, which also names any vacant site, and a distance from the defect is from the nearest of that site and its H. r²SCAN and LAK are meta-GGAs, and HSE06 is a screened hybrid. A shift is a core electron's binding energy, as XPS sees it, less its element's mean in the perfect cell. An initial-state shift has no hole, and is that of the depth of r²SCAN's 1s level, for the metals too. A shift with the hole comes from the cost in total energy of taking an electron from one atom's O 1s, In 3d, Ga 2p or Zn 2p shell and out of the cell, while the valence electrons relax, without spin, and the atoms and the other core electrons are held. That cost less the 1s level's depth is set against its mean over eight O, or two atoms of that metal, drawn at random from the perfect cell, and the difference is added to the initial-state shift. A defect's cell is aligned with the perfect one on the levels of the half of the atoms that lie furthest from the defect. The atoms described are any hydroxyl's O, the nearest metal to any H on metal and, where electrons are trapped, the nearby metal or pair of metals whose spheres gain most s electrons in r²SCAN. Beside an H, those must also match the metals that hold the electrons in our DFT code. If that leaves no O or no metal, the most changed one is added, which is that within 4 Å whose 1s level the defect moves most, up or down. In, Ga and Zn count as bonded to O within 2.65, 2.35 and 2.5 Å, and to H within 2.45, 2.2 and 2.25, and H to O within 1.3.", "film's_making": "The film is modelled by 7 cubic, periodic and stoichiometric cells of 161 atoms, with no surface and no hydrogen of their own. A learned potential cooled each from a melt, at 10 K/ps from 1,900 to 700 K, at no pressure. 1 more of this film's cells was dropped for beginning to crystallise. r²SCAN relaxed the cells to zero pressure, though a cube keeps a shear stress of about 1 GPa, and aged them: it put a vacancy (neutral, and +2) or a proton at each O, or a hydride beside each metal atom, relaxed, undid that and relaxed again, and kept any form that was over 0.04 eV lower with no O–O or metal–metal bond. A wider search can still find lower ones. A sputtered or ALD film isn't made so, and its structure may differ.", "known_errors": "An initial-state shift can have the wrong sign beside a defect: in our first 450 or so defects, r²SCAN's hole added 0.4 to 1.0 eV at a hydroxyl, and took 0.3 to 1.0 eV from a metal with trapped electrons, 0.2 ± 0.1 from a hydride's metal and 0.1 ± 0.2 from an O beside a vacancy. Beside a charged defect that was alone, with no free carriers, the shifts would be roughly 0.2 eV higher for each positive charge and lower for each negative one, which can be 100% of them, and that isn't added. The few drawn atoms leave the zero of the shifts with a hole unsure by about 0.04 eV, or 8% of a shift of 0.5 eV. In five defects' cells, a cutoff of 600 eV or four k-points moved r²SCAN's shifts by at most 0.01 eV, or 2% of their mean size. Between gases, such shifts were within about 5% of those of PySCF with all electrons, though each metal had only two or three gases. No larger cell was tried, and no second code has repeated a film.", "lab_check": "Against hydroxyls' measured O 1s shifts in eight crystalline hydroxides and oxyhydroxides, r²SCAN's were 14% (0.16 eV) off on average, mostly too small, which passes our bar of 25%. LAK's and HSE06's were 12% off. In amorphous InGaZnO₄, ZnGa₂O₄ and ZnAl₂O₄, seven separations of O 1s from a metal's line, less the same in that metal's own oxide, were 92% (0.23 eV) off in r²SCAN, which misses that bar, though the sources themselves scatter by 0.1 to 0.3 eV. The shifts of metal–metal bonds in GaSe and InSe had the right sign and were 33% too small, but are too few for a test. No shift at a vacancy or a hydride was checked.", "series": "XPS shifts: added H atoms in amorphous In–Ga–Zn oxide (In:Ga:Zn = 2:1:2)", "cell": {"name": "cell 1, site 77", "atoms_with_no_defect": "In28 Ga14 Zn28 O91", "side_Å": 12.74, "film's_density_g/cm³": 6.03}, "charge": "−1", "hydrogen_is": "a hydroxyl", "atoms_within_4_Å_of_the_defect_or_described_below,_by_their_numbers_in_this_cell,_xyz_in_Å": "H 161: 0.00 0.00 0.00; O 139: -0.28 -0.61 -0.72; O 127: 0.47 1.24 1.49; Zn 61: -0.41 -2.55 -0.12; O 153: 1.69 1.05 -1.67; In 3: 1.55 -1.04 -1.92; O 70: -0.35 -2.02 1.75; In 7: 1.41 -0.98 2.13; Zn 60: -1.51 1.81 1.62; In 22: -2.11 0.41 -1.92; Zn 51: -1.96 -1.16 2.31; O 77: 2.74 -1.74 0.75; In 15: 1.02 3.15 0.57; O 86: 1.17 -2.99 -1.19; O 112: -2.52 2.28 -0.99; O 80: -2.92 0.53 1.96; Zn 69: 0.75 2.24 -2.83; O 95: -3.56 -0.68 -0.73; O 88: -1.04 3.55 0.94; Ga 35: 3.32 1.56 -1.07; O 81: 0.29 3.63 -1.45; Zn 44: -1.85 -1.42 -3.65", "about_this_form": ["In r²SCAN this form's highest filled level lies over the conduction edge or within 0.3 eV of it, so in a larger cell the band may take its electrons.", "Its H is bonded as at charge +1, and metals nearby trap the two further electrons. Except in Ga-rich films with no In, such forms nearly always lie over their site's form at +1 in HSE06, even with the Fermi level at the conduction edge."], "atoms": [{"line": "O 1s of atom 139", "is": "a hydroxyl's O", "neighbours_(and_how_many_O_each_metal_has)": "Zn at 2.04 Å (4 O), In at 2.23 Å (5 O), In at 2.41 Å (4 O); H at 0.984 Å", "from_the_defect_Å": 0.98, "in_the_perfect_film": "Zn at 1.96 Å (4 O), Zn at 2.08 Å (4 O), In at 2.14 Å (5 O), In at 2.25 Å (5 O)", "moved_from_there_Å": 1.34, "initial-state_shift_in_r²SCAN_eV": 0.65, "of_which_the_change_from_the_perfect_film_eV": 0.07, "shift_with_the_hole_eV": {"r²SCAN": 0.95, "LAK": 1.04, "HSE06": 0.92}}, {"line": "In 3d of atom 22", "is": "a metal with a share of the trapped electrons", "neighbours": "O at 2.13, 2.17, 2.24 and 2.41 Å; nearest metal Zn at 2.53 Å", "from_the_defect_Å": 2.88, "in_the_perfect_film": "O at 2.09, 2.14, 2.14, 2.18 and 2.22 Å; nearest metal Zn at 2.86 Å", "moved_from_there_Å": 0.2, "s_electrons_gained_in_r²SCAN": 0.16, "initial-state_shift_in_r²SCAN_eV": -0.07, "of_which_the_change_from_the_perfect_film_eV": -0.27, "shift_with_the_hole_eV": {"r²SCAN": -0.76, "LAK": -0.78, "HSE06": -0.88}}, {"line": "Zn 2p of atom 44", "is": "a metal with a share of the trapped electrons", "neighbours": "O at 1.94, 2.01 and 2.03 Å; nearest metal In at 2.53 Å", "from_the_defect_Å": 4.33, "in_the_perfect_film": "O at 1.95, 1.96, 1.99 and 1.99 Å; nearest metal Ga at 2.84 Å", "moved_from_there_Å": 0.39, "s_electrons_gained_in_r²SCAN": 0.08, "initial-state_shift_in_r²SCAN_eV": 0.36, "of_which_the_change_from_the_perfect_film_eV": 0.14, "shift_with_the_hole_eV": {"r²SCAN": -0.57, "LAK": -0.69, "HSE06": -0.69}}], "other_atoms_within_4_Å": {"columns": "the atom (and its neighbours), its distance from the defect in Å, its initial-state shift in r²SCAN, and the change in that from the perfect film, in eV", "rows": ["O 127 (In3Zn) 2.00 -0.08 0.07", "Zn 61 (4 O) 2.59 0.11 0.02", "O 153 (InGaZn) 2.60 0.19 -0.21", "In 3 (5 O) 2.68 0.01 0.04", "O 70 (InZn2) 2.69 -0.11 0.02", "In 7 (5 O) 2.74 0.15 0.09", "Zn 60 (4 O) 2.86 -0.14 0.01", "Zn 51 (4 O) 3.24 -0.19 -0.03", "O 77 (In3) 3.33 -0.12 0.18", "In 15 (5 O) 3.36 0.25 0.04", "O 86 (In2Zn2) 3.42 0.12 -0.01", "O 112 (InGaZn) 3.54 -0.17 -0.09", "O 80 (In2Zn2) 3.56 0.30 0.02", "Zn 69 (4 O) 3.69 0.01 -0.02", "O 95 (In3) 3.70 -0.51 -0.13", "O 88 (In2GaZn) 3.82 -0.03 0.02", "Ga 35 (4 O) 3.82 0.09 -0.03", "O 81 (InGaZn2) 3.92 0.14 -0.06"]}, "initial-state_shifts_in_r²SCAN_of_the_cell's_90_O_other_than_a_hydroxyl's": {"mean_change_from_the_perfect_film_of_the_10_within_4_Å_eV": -0.02, "greatest_eV": {"here": 1.22, "at_the_same_sites_in_the_perfect_film": 1.14}, "number_over_+0.8_eV": {"here": 1, "at_the_same_sites_in_the_perfect_film": 1}}, "rough_addition_to_the_shifts_beside_the_defect_if_it_were_alone,_with_no_background_or_free_carriers,_as_a_point_charge_in_the_film's_calculated_static_permittivity_eV": -0.2, "mean_seconds_for_one_hole_on_16_vCPUs,_with_the_last_two_starting_from_r²SCAN's_orbitals": {"the start in PBEsol": 209, "r²SCAN": 312, "LAK": 446, "HSE06": 2312}, "run_times": ["r²SCAN ground state, with core levels and field gradients, in VASP, 2 runs (161 to 162 atoms): 515 to 555 s each on 16 vCPUs (AMD EPYC, Intel Xeon).", "single points with a core hole in r²SCAN, then LAK, then HSE06, in VASP, 3 runs (162 atoms): 2,731 to 3,657 s each on 16 vCPUs (AMD EPYC, Intel Xeon).", "LAK ground state, with core levels and field gradients, in VASP (162 atoms): 621 s on 16 vCPUs (AMD EPYC).", "HSE06 ground state, with core levels and field gradients, in VASP (162 atoms): 2,169 s on 16 vCPUs (AMD EPYC)."]}